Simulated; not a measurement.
{"material": "amorphous SiO₂/largely crystalline HfO₂ with an oxide layer of 75% Y and 25% Tl", "family": "dipole layers between amorphous silica and largely crystalline hafnia", "design": {"dopant": "Tl", "codopant": "Y", "share": 75}, "added_cations_1e14_per_cm2": {"Tl": 1.81, "Y": 5.44}, "method": "Learned potentials made this structure. NEP89 quenched the two films, and PET-MAD relaxed them, and then, with every mass set to 25 u, melted the middle of the stack at 5000 K, held it at 3200 K for 4.5 ps, cooled it to 1400 K in 9 ps and then to 100 K, and relaxed it. r²SCAN at 500 eV (PAW, Γ point, dipole correction) then relaxed it for up to 12 steps, towards 0.12 eV/Å. Atoms tagged 0 stayed where the potentials put them, and those tagged 2 moved as one body. The undoped stacks' and crystalline oxides' values were calculated beforehand in the DFT code, with the same PAW files. A threshold shift is the vacuum step of a blank, which is the same stack with a layer of HfO₂, less this stack's.", "check_against_measurements": "This method missed its check: for six elements, differences between mean shifts were 0.32 V off, where 0.25 was allowed and predicting no change gives 0.44. That supports a large change's direction, and not its size. The other quantities are unchecked. No measured shift was compared for Tl. Measured with Y alone, in other stacks: −0.14 V for 0.1 nm of its oxide, and −0.22 V for 0.7 nm (Zheng et al., IEEE Transactions on Electron Devices, 2022).", "limits": "There is no silicon channel, gate metal or fixed charge, and the layer was put at the interface by hand. The potentials have no explicit long-range electrostatics. PET-MAD's energies favour large dipoles more than r²SCAN's do, so it probably exaggerates differences between layers. The slab's free faces can set its gap. The melt's height is fixed by an assumed volume for each oxide, which the added thickness mostly repeats.", "note": "This is one small glass. Its step scatters from glass to glass by 0.6 to 1.2 V, depending on the layer, so only the mean of many is a prediction. A state's shares are as the DFT code divides it among the atoms, and another division would give other shares.", "zero_of_the_shifts": "The blank only adds HfO₂ to HfO₂, which should shift nothing, yet its vacuum step lies 0.26 ± 0.05 V from that of the stack with no layer, for an unknown cause. So the zero of these shifts is unsure by about that much, and those from the blank were mostly more negative than the measured ones.", "threshold_shift_of_all_cells_V": {"mean": -0.614, "standard_error": 0.071, "cells": 126, "mean_from_the_stack_with_no_layer": -0.345}, "r2SCAN": {"vacuum_step_hafnia_less_silica_eV": -1.609, "slab_gap_eV": 3.65, "highest_filled_state_shares": {"O": 0.61, "Si": 0.03, "Hf": 0.01, "Y": 0.01, "Tl": 0.34}, "lowest_empty_state_shares": {"O": 0.45, "Si": 0.0, "Hf": 0.52, "Y": 0.03, "Tl": 0.0}, "threshold_shift_V": 0.314, "largest_force_left_eV_per_angstrom": 0.112, "dopants": {"Tl": {"effective_coordination_number": 6.48, "oxygen_bond_angstrom": 2.836, "share_of_its_oxygens_on_Si": 0.92, "share_of_its_oxygens_on_Hf": 0.31}, "Y": {"effective_coordination_number": 4.97, "oxygen_bond_angstrom": 2.246, "share_of_its_oxygens_on_Si": 0.38, "share_of_its_oxygens_on_Hf": 0.71}}, "Si_O_Si_bridges": 42, "oxygens_on_one_Si": 12, "O_O_bonds": 0}, "structure_from_the_learned_potentials": {"cell_angstrom": [10.5, 10.5, 29.0], "elements": "O O Si O O O O Si O O O Si O O O Si O Si Si O O O O O O O Si O Si Si O O O Si O O Si O Si O Si O O O O Si O O Si O Si O O O O Si O O Si O O Si Si O O Si Si O Si Si O O O O Hf O O O O O O O O O Hf Hf O Hf Hf O O Hf O Hf O O O Hf O Hf Hf O O O O O O Hf Hf O O O Hf Hf O O Hf O Hf O O Hf O O O Hf O O O O Hf Hf O Hf O O O Hf O O O O Hf Hf O O O O O Y O O Y Y Tl O Y Y Tl O O Y", "tags": "100010011000011001001011001001101010111110011001111100111000010011110011221211122212221211122112112121212221221112121211222212211112221121112121111111111111111111", "positions_angstrom": [[6.458, 9.217, 9.928], [10.329, 9.98, 5.49], [3.38, 1.358, 6.193], [6.757, 5.049, 8.387], [0.76, 9.188, 9.975], [6.169, 8.656, 5.69], [4.841, 9.188, 7.872], [4.024, 7.43, 10.879], [3.452, 3.485, 15.92], [3.032, 5.545, 5.265], [8.821, 7.913, 5.566], [7.364, 7.682, 6.233], [7.902, 3.769, 6.418], [8.042, 7.374, 10.32], [3.348, 2.081, 10.658], [0.332, 0.782, 6.308], [10.494, 8.426, 7.598], [4.177, 2.087, 9.225], [10.331, 9.633, 8.687], [9.469, 2.91, 8.414], [10.473, 6.809, 10.958], [4.723, 3.605, 9.014], [4.738, 6.28, 9.878], [4.074, 0.19, 12.512], [10.488, 4.592, 6.71], [1.016, 7.548, 5.299], [9.958, 3.788, 9.688], [3.54, 8.05, 5.927], [9.413, 3.357, 6.853], [3.404, 2.208, 14.898], [7.84, 3.384, 12.741], [0.295, 0.471, 7.912], [10.033, 2.873, 11.021], [10.304, 8.426, 5.968], [4.563, 7.57, 12.382], [1.853, 0.997, 5.873], [1.08, 7.973, 11.067], [6.351, 9.452, 15.166], [4.114, 1.73, 12.111], [8.929, 4.956, 10.078], [9.213, 2.507, 12.435], [9.912, 2.078, 5.986], [6.963, 6.157, 5.93], [6.298, 4.563, 10.973], [0.858, 4.504, 9.188], [3.625, 4.202, 6.031], [1.872, 6.428, 7.43], [1.036, 8.596, 12.558], [7.713, 8.516, 9.268], [2.421, 7.1, 10.825], [5.6, 4.907, 9.568], [8.89, 0.937, 12.426], [3.558, 1.579, 7.8], [3.666, 2.724, 5.341], [5.616, 2.308, 12.026], [5.061, 9.736, 9.368], [3.958, 8.938, 10.21], [4.324, 0.111, 5.726], [2.386, 6.914, 5.947], [5.187, 4.408, 6.398], [7.48, 7.823, 7.833], [8.841, 6.551, 14.009], [4.714, 9.126, 6.271], [2.556, 3.998, 7.254], [10.456, 6.295, 14.273], [8.964, 6.276, 10.993], [6.282, 3.752, 12.38], [10.107, 3.026, 13.675], [6.7, 4.818, 6.776], [1.29, 4.928, 7.666], [8.489, 6.023, 12.501], [8.809, 9.704, 9.161], [6.507, 5.684, 23.671], [1.257, 8.438, 21.91], [3.162, 3.268, 18.251], [1.248, 5.711, 21.719], [6.594, 6.8, 18.904], [9.86, 2.49, 16.489], [2.53, 8.746, 14.967], [4.761, 8.44, 21.899], [4.759, 0.465, 21.714], [6.507, 0.434, 23.666], [1.916, 7.431, 18.866], [3.004, 5.686, 23.665], [10.009, 9.558, 22.208], [8.255, 1.721, 23.303], [4.74, 7.253, 16.298], [8.256, 6.97, 23.301], [1.352, 0.684, 19.599], [4.629, 9.582, 17.921], [7.245, 0.987, 18.031], [4.757, 1.723, 23.297], [4.755, 3.189, 21.908], [4.609, 0.398, 19.483], [10.016, 4.424, 20.107], [10.006, 8.123, 23.735], [7.66, 1.551, 15.163], [8.286, 0.14, 19.441], [6.504, 8.126, 23.722], [6.153, 1.652, 16.464], [4.756, 6.975, 23.292], [10.236, 10.122, 15.083], [6.504, 2.875, 23.732], [4.688, 1.908, 18.061], [1.252, 3.186, 21.907], [10.004, 5.681, 23.671], [8.263, 8.435, 21.91], [10.404, 8.424, 18.3], [10.002, 4.305, 22.201], [10.003, 2.873, 23.728], [6.516, 4.465, 20.078], [9.859, 6.827, 19.38], [8.229, 5.608, 19.466], [3.003, 4.306, 22.201], [1.157, 10.071, 17.8], [3.01, 8.125, 23.722], [0.603, 0.958, 16.279], [10.01, 0.433, 23.68], [0.555, 8.262, 14.571], [3.067, 4.72, 20.035], [3.004, 2.874, 23.728], [3.01, 9.558, 22.197], [8.262, 0.459, 21.723], [4.758, 5.71, 21.715], [10.182, 9.677, 20.041], [1.255, 1.722, 23.3], [3.011, 0.434, 23.664], [1.473, 2.044, 17.91], [6.448, 9.971, 20.086], [1.314, 4.526, 18.099], [10.18, 3.295, 18.306], [6.507, 4.306, 22.202], [8.253, 3.182, 21.908], [1.254, 6.972, 23.299], [2.999, 1.905, 19.853], [8.528, 9.105, 18.039], [8.254, 5.709, 21.719], [1.229, 5.784, 19.637], [2.935, 9.865, 20.05], [9.853, 1.611, 19.383], [1.252, 0.463, 21.719], [4.457, 4.865, 17.916], [6.513, 9.558, 22.197], [5.056, 5.654, 19.573], [2.023, 1.391, 15.104], [5.2, 0.844, 9.484], [8.65, 4.54, 17.887], [6.471, 3.56, 16.322], [5.607, 4.482, 13.62], [8.438, 3.629, 15.198], [7.87, 5.816, 15.059], [3.351, 2.603, 13.297], [2.934, 8.329, 17.079], [8.183, 10.273, 14.124], [1.167, 0.65, 12.214], [8.882, 8.175, 14.055], [4.453, 9.122, 13.918], [6.369, 8.516, 17.141], [1.468, 4.686, 12.856], [4.612, 1.18, 15.2], [0.578, 7.79, 16.558], [5.169, 5.11, 15.644]]}, "structure_after_r2SCAN": {"cell_angstrom": [10.5, 10.5, 29.0], "elements": "O O Si O O O O Si O O O Si O O O Si O Si Si O O O O O O O Si O Si Si O O O Si O O Si O Si O Si O O O O Si O O Si O Si O O O O Si O O Si O O Si Si O O Si Si O Si Si O O O O Hf O O O O O O O O O Hf Hf O Hf Hf O O Hf O Hf O O O Hf O Hf Hf O O O O O O Hf Hf O O O Hf Hf O O Hf O Hf O O Hf O O O Hf O O O O Hf Hf O Hf O O O Hf O O O O Hf Hf O O O O O Y O O Y Y Tl O Y Y Tl O O Y", "tags": "100010011000011001001011001001101010111110011001111100111000010011110011221211122212221211122112112121212221221112121211222212211112221121112121111111111111111111", "positions_angstrom": [[6.46, 9.191, 9.945], [10.329, 9.98, 5.49], [3.38, 1.358, 6.193], [6.757, 5.049, 8.387], [0.782, 9.156, 9.95], [6.169, 8.656, 5.69], [4.841, 9.188, 7.872], [4.049, 7.416, 10.822], [3.797, 3.156, 15.846], [3.032, 5.545, 5.265], [8.821, 7.913, 5.566], [7.364, 7.682, 6.233], [7.902, 3.769, 6.418], [8.037, 7.331, 10.315], [3.404, 2.047, 10.613], [0.332, 0.782, 6.308], [10.494, 8.426, 7.598], [4.222, 2.076, 9.186], [10.331, 9.633, 8.687], [9.469, 2.91, 8.414], [10.48, 6.756, 10.858], [4.723, 3.605, 9.014], [4.764, 6.266, 9.841], [4.223, 0.1, 12.335], [10.488, 4.592, 6.71], [1.016, 7.548, 5.299], [10.006, 3.763, 9.671], [3.54, 8.05, 5.927], [9.413, 3.357, 6.853], [3.705, 1.979, 14.742], [8.02, 3.227, 12.549], [0.295, 0.471, 7.912], [10.222, 2.805, 10.944], [10.304, 8.426, 5.968], [4.641, 7.568, 12.3], [1.853, 0.997, 5.873], [1.099, 7.898, 10.991], [6.678, 9.474, 15.12], [4.28, 1.648, 11.978], [8.943, 4.879, 10.104], [9.388, 2.358, 12.321], [9.912, 2.078, 5.986], [6.963, 6.157, 5.93], [6.368, 4.54, 10.92], [0.881, 4.513, 9.183], [3.625, 4.202, 6.031], [1.872, 6.428, 7.43], [1.049, 8.467, 12.501], [7.714, 8.49, 9.274], [2.453, 7.048, 10.765], [5.615, 4.895, 9.554], [9.147, 0.77, 12.241], [3.558, 1.579, 7.8], [3.666, 2.724, 5.341], [5.787, 2.189, 11.821], [5.074, 9.725, 9.36], [3.943, 8.924, 10.161], [4.324, 0.111, 5.726], [2.386, 6.914, 5.947], [5.187, 4.408, 6.398], [7.48, 7.823, 7.833], [9.003, 6.282, 14.016], [4.714, 9.126, 6.271], [2.556, 3.998, 7.254], [10.621, 5.99, 14.103], [8.972, 6.227, 10.969], [6.466, 3.611, 12.242], [10.303, 2.86, 13.55], [6.7, 4.818, 6.776], [1.29, 4.928, 7.666], [8.504, 6.01, 12.487], [8.815, 9.678, 9.184], [7.025, 5.27, 23.434], [1.774, 8.024, 21.674], [3.678, 2.88, 18.028], [1.766, 5.297, 21.482], [7.132, 6.39, 18.659], [10.312, 2.008, 16.341], [2.822, 8.528, 14.853], [5.278, 8.026, 21.662], [5.277, 0.051, 21.477], [7.025, 0.02, 23.43], [2.418, 7.021, 18.683], [3.522, 5.272, 23.428], [10.527, 9.144, 21.971], [8.773, 1.307, 23.067], [5.228, 6.953, 16.136], [8.773, 6.556, 23.064], [1.884, 0.264, 19.39], [5.101, 9.214, 17.697], [7.68, 0.485, 17.763], [5.274, 1.309, 23.061], [5.273, 2.775, 21.672], [5.126, 0.01, 19.244], [10.512, 3.99, 19.87], [10.524, 7.709, 23.499], [8.142, 1.25, 14.936], [8.774, -0.277, 19.189], [7.022, 7.712, 23.486], [6.562, 1.114, 16.157], [5.274, 6.561, 23.056], [10.583, 9.793, 14.93], [7.022, 2.461, 23.495], [5.175, 1.497, 17.804], [1.77, 2.772, 21.671], [10.522, 5.267, 23.434], [8.78, 8.021, 21.674], [10.9, 8.002, 18.142], [10.52, 3.891, 21.964], [10.521, 2.459, 23.492], [7.027, 4.067, 19.839], [10.359, 6.389, 19.174], [8.732, 5.172, 19.215], [3.521, 3.892, 21.964], [1.68, 9.633, 17.608], [3.528, 7.711, 23.485], [1.07, 0.517, 16.127], [10.528, 0.019, 23.443], [0.834, 7.93, 14.492], [3.579, 4.312, 19.814], [3.522, 2.46, 23.491], [3.527, 9.144, 21.96], [8.78, 0.045, 21.486], [5.276, 5.296, 21.478], [10.691, 9.26, 19.829], [1.773, 1.308, 23.063], [3.529, 0.02, 23.428], [1.97, 1.628, 17.727], [6.956, 9.543, 19.856], [1.816, 4.116, 17.874], [10.712, 2.86, 18.106], [7.024, 3.892, 21.966], [8.771, 2.768, 21.671], [1.771, 6.558, 23.063], [3.522, 1.489, 19.638], [9.04, 8.682, 17.834], [8.772, 5.295, 21.482], [1.744, 5.359, 19.408], [3.461, 9.448, 19.821], [10.346, 1.174, 19.161], [1.77, 0.049, 21.482], [4.975, 4.492, 17.728], [7.031, 9.144, 21.96], [5.579, 5.292, 19.357], [2.35, 1.106, 14.871], [5.25, 0.832, 9.426], [9.174, 4.116, 17.61], [6.827, 3.069, 16.102], [5.773, 4.289, 13.491], [8.863, 3.306, 15.255], [8.056, 5.465, 15.04], [3.594, 2.521, 13.197], [3.408, 7.94, 16.905], [8.567, 9.999, 13.901], [1.372, 0.523, 12.093], [9.051, 7.87, 14.336], [4.689, 9.133, 13.819], [6.874, 8.194, 16.916], [1.654, 4.447, 12.584], [4.903, 0.907, 14.926], [1.023, 7.324, 16.404], [5.704, 4.814, 15.532]]}, "run_times": ["melt and quench of 2 cells with the learned potential PET-MAD, 64 runs (162 atoms): 1,993 to 5,493 s each on 4 vCPUs (AMD EPYC, Intel Xeon).", "r²SCAN relaxation, 126 runs (162 atoms): 98 to 1,571 s each on 16 vCPUs (AMD EPYC, Intel Xeon).", "HSE06 single point, 3 runs (162 atoms): 834 to 1,563 s each on 16 vCPUs (Intel Xeon)."]}